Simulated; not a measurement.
{"formula": "AcNbO4", "space_group": "I4_1/a", "property": "electric field gradients and quadrupole couplings", "method": {"name": "r²SCAN", "program": "dft", "known_error": "In our tests on 74 crystals, 83 quadrupole couplings of various elements lay typically 10% from the measured ones, and within 25% four times in five, though small ones can be far off."}, "notes": ["The gradients are for atoms at rest. Vzz is the tensor's principal value of largest size. A coupling is the size of eQVzz/h, for the isotope's tabulated quadrupole moment Q (Stone, IAEA, INDC(NDS)-0833, 2021).", "We haven't compared a gradient at Ac with measurement, so the known error doesn't cover it.", "The values leave out spin–orbit coupling.", "The remaining notes are on the crystal's structure and ground state.", "In a wide-gap oxide of Ti, V, Nb, Ta, Mo or W, the gap in r²SCAN is typically 0 to 15% below the measured edge of absorption, by our tests."], "structure": {"origin_choice": 2, "cell": {"a": 5.52, "c": 12.058}, "sites": [["Ac", "4a", 0, 0.25, 0.125], ["Nb", "4b", 0, 0.25, 0.625], ["O", "16f", 0.1499, 0.0082, 0.7082]], "relaxed_in": "r²SCAN", "starting_structure": "a calculated one, made by putting other elements into a structure from the Materials Project or the Crystallography Open Database and relaxing it with the learned potential PET-OMat"}, "values": {"sites": {"Ac": {"Vzz_1e21_V_per_m2": -14.7, "asymmetry": 0.0}, "Nb": {"Vzz_1e21_V_per_m2": 6.55, "asymmetry": 0.0, "Vzz_axis": "along c", "isotope": "93Nb", "quadrupole_coupling_size_MHz": 50.7, "highest_NQR_line_MHz": 8.44}, "O": {"Vzz_1e21_V_per_m2": 1.3, "asymmetry": 0.43, "isotope": "17O", "quadrupole_coupling_size_MHz": 0.804, "highest_NQR_line_MHz": 0.233}}}, "ground_state": {"method": "r²SCAN", "program": "dft", "energy_above_hull_meV_per_atom": 0, "magnetic_order": "none"}, "notes_on_the_results": {"notes": ["By Löwdin's projections, Nb's d orbitals hold 3.12 electrons, and dxy + dx²−y² − (dxz + dyz)/2 − dz² is +0.05, with z along the axis of Vzz. These counts move charge from anions to cations, so they compare only between sites with like neighbours, and to about 0.03 electron. A positive imbalance makes Vzz more positive, but uneven p orbitals, which aren't counted, often outweigh it."]}, "run_times": {"this_property": ["r²SCAN single point with electric field gradients (12 atoms, 200 k-points): 17 s on 4 vCPUs (Intel Xeon).", "r²SCAN single point (12 atoms, 200 k-points): 27 s on 4 vCPUs (Intel Xeon).", "Together these used 2.9 vCPU-minutes."]}}